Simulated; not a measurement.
{"fragment": "RhCl3", "formula": "RhCl3", "covered_by": "Cl*, 6 in the cell, or 6.0 a nm²", "face": "Rh(111)", "about": "Part of a network of reactions for the thermal atomic layer deposition of Rh on itself. The slab was cut from the crystal at rev-vdW-DF2's lattice (a = 3.811 Å), and is 6.6 Å thick, with its lowest 50% of atoms held. In rev-vdW-DF2's tests of this slab with Cl, CO and an adatom, a finer k-mesh than the energies' moved an energy of adsorption by up to 0.01 eV (0.6%), a wider cell (where the site was the same) by 0.04 eV (2.1%), and more held layers by 0.06 eV (3.0%), where the percentages are of those energies' mean size. The clean slab has no moment in rev-vdW-DF2, but r²SCAN+rVV10 has a magnetic state that is 3 meV an atom lower, which isn't used.", "method": "Plane-wave PAW DFT in our DFT code. rev-vdW-DF2 made the structures and vibrations, from starts that learned potentials proposed, and r²SCAN+rVV10, optB88-vdW and RPBE are single points on those structures. optB88-vdW is close kin to rev-vdW-DF2, so their agreement shows little. RPBE has no dispersion, so it binds large fragments too weakly, to the slab and to each other. A star marks what is adsorbed. Energies are electronic, with no zero-point energy unless they say so. PET-MAD ran with D3 dispersion. The slab is Rh64, with its lowest 32 atoms held, in a cell of 1.01 nm² by 25 Å, with a dipole correction. Its k-mesh is 2×2 shifted for structures and 3×3 shifted for energies, which are extrapolated from a Gaussian smearing of 0.2 eV. Each energy had a search for lower electronic states. rev-vdW-DF2's also tested for a magnet, and the other methods have spin only where it found one. In a bond or a structure the slab's atoms are marked (s) and the layer's (l), and z is from the slab's highest atom under the layer alone. Atoms count as bonded within 1.22 times the sum of their covalent radii plus 0.1 Å, and hollows of different stacking aren't told apart. Wavenumbers are with the slab held still, so by the reduced mass the stretch of a bond to one of its atoms is too low, by up to about half where that atom is much the lighter. The layer is held still too, so the stretch of a heavy atom's bond to one of its light atoms can be several times too low. The layer's copies are spectators, and whatever the equation names is added to them. Every structure has that same count, which stay whole on the slab but are arranged anew, and its energy is taken against the layer alone, as its own search arranged it, which needn't be the lowest way. What is added can squeeze the spectators into the rest of a small cell, which can cost more than on a wide face at this coverage. Only a metal atom that is added, bare or in a complex, may bond to spectators, and not if one of its ligands is their like. Any other bond to one counts as another species, and so as another step. Whether such a layer would form, or last at a process's temperature, isn't tested here.", "the_layer_alone_in_rev-vdW-DF2": {"copies_by_their_bonds": {"Cl to 3 Rh": 4, "Cl to 2 Rh": 2}}, "known_errors": ["Against 9 binding energies of H, O and small molecules on Ru, Rh and Ir, derived from measurements, the mean absolute error was 0.33 eV (29% of the mean size) in rev-vdW-DF2, 0.49 (43%) in r²SCAN+rVV10, 0.33 (29%) in optB88-vdW and 0.29 (25%) in RPBE. In rev-vdW-DF2, all of them were too strong. RPBE's error is mostly that of NH₃ and two alkanes, which it binds too weakly or not at all. In rev-vdW-DF2, 7 differences between them of over 0.2 eV (0.61 on average) were 25% off, and 100% had the right sign. So rev-vdW-DF2 missed our pass mark (0.2 eV and 25%, with differences under 50% off and 85% right in sign). Trends between faces are barely tested. No measured case had a halogen, a precursor or a large ligand, or was on Mo or a compound.", "In all 26 whole reactions that were checked against tabulated enthalpies (of metal halides, carbonyls and RuO₄), all four methods put the way from the gaseous precursor to the film too far uphill, by a mean 1.6 to 1.9 eV a molecule (47% to 57% of the mean size). Their spread doesn't show this error, and how it's shared among the steps is unknown.", "That check is of clean faces. Among spectators only two values were checked, water's binding among O on Ru and CO's barrier to burning among O on Rh (with 0.44 of a layer, against the measured 0.5), and the mean absolute error was 0.18 eV (20% of the mean size) in rev-vdW-DF2, 0.33 (37%) in r²SCAN+rVV10, 0.18 (21%) in optB88-vdW and 0.27 (30%) in RPBE. These are too few for a pass.", "A lower arrangement may exist. A fragment that is no step's reactant has seldom had such a start.", "Of 161 random states and tops on covered faces, a search twice as long from another seed found one lower by over 0.1 eV for 29 (18%), by 1.12 eV at most, and only a higher one for 25. It found one for 1 of the 2 that had none.", "In 14 random cases with no spin in the narrower cells, VASP's r²SCAN+rVV10 gave the saddles' heights over their two ends within 0.008 eV of this program's on average (1.0% of their mean size), and 0.04 eV at worst."], "search": "The learned potential PET-MAD relaxed 56 starts, and then 32 changes to the lowest. The starts brought the free molecule down onto the layer or into a hole in it, or took its poses from the clean face, so a lower form may lie behind a barrier. Some were set aside, as it bonded to a spectator (49 starts). Another learned potential relaxed the lowest again. DFT relaxed 6 of the proposed structures.", "reaction": "RhCl3(g) → RhCl3*", "its_energy_eV": {"covered": {"rev-vdW-DF2": -2.9, "r²SCAN+rVV10": -3.09, "optB88-vdW": -2.92, "RPBE": -0.83, "range": "2.26 eV, 93% of their mean size (0.19 eV without RPBE)", "signs": "agree"}, "clean": {"rev-vdW-DF2": -4.92, "r²SCAN+rVV10": -5.32, "optB88-vdW": -4.88, "RPBE": -3.1}}, "rise_from_the_clean_face_eV": {"rev-vdW-DF2": 2.02, "r²SCAN+rVV10": 2.23, "optB88-vdW": 1.96, "RPBE": 2.26, "range": "0.30 eV, 14% of their mean size (0.27 eV without RPBE)", "signs": "agree"}, "in_rev-vdW-DF2": {"bonded": "Rh to 2 Rh; Cl to 1 Rh (×2)", "bonded_on_the_clean_face": "Rh to 3 Rh; Cl to 1 Rh (×3)", "bonds_to_the_slab_Å": {"Rh1–Rh(s)": [2.44, 3.07], "Cl2–Rh(s)": [2.33], "Cl4–Rh(s)": [2.37]}, "own_bonds_Å": {"Rh1–Cl2": 2.33, "Rh1–Cl3": 2.25, "Rh1–Cl4": 2.36}, "bader_charge_e": -0.46, "bader_charges_e": {"Rh1": 0.55, "Cl2": -0.32, "Cl3": -0.35, "Cl4": -0.34}, "work_function_eV": {"the_layer_alone": 5.45, "with_it": 6.07}, "wavenumbers_cm-1": "43 58 67 89 138 141 162 230 251 266 285 347", "to_the_nearest_spectators_Å": ["Rh1–Cl(l) 3.29", "Cl4–Cl(l) 3.35", "Cl2–Cl(l) 3.36"], "structure_Å": "Rh1 0.00 0.00 2.28; Cl2 1.60 -1.69 2.31; Cl3 1.12 0.95 3.98; Cl4 -1.25 2.00 2.23; Rh(s) 0.46 0.42 -0.08; Rh(s) -0.89 -1.90 0.04; Rh(s) 1.78 -1.91 0.00; Rh(s) -0.93 2.71 -0.01; Cl(l) -1.45 -2.95 2.05; Cl(l) -3.75 4.20 1.84; Cl(l) 4.69 -2.99 2.03"}, "doubts": ["Some of these results are doubtful; see the notes after them."], "notes_on_the_results": {"doubts": ["In rev-vdW-DF2 3 of 6 starts of RhCl3* didn't stay as they were. The lowest of those bonded to a spectator, or changed or pushed off one, 0.73 eV below the given state, which may be short-lived.", "In rev-vdW-DF2 2 of 5 starts of RhCl3* on the clean face didn't stay as they were. The lowest of those became RhCl2* + Cl*, 0.22 eV below the given state, which may be short-lived.", "On PET-MAD 87 of 112 starts of RhCl3* on the clean face broke up, so it may split as it lands. Its state is only the lowest that stayed whole."]}, "run_times": ["a search for a fragment's layers with the learned potential PET-MAD (80 atoms): 1,320 s on 16 vCPUs (AMD EPYC).", "anneals by molecular dynamics, and relaxations with a learned potential, and not DFT (70 atoms): 82 s on one shared H100.", "relaxations with a learned potential, and not DFT, 2 runs (70 to 74 atoms): 1 to 4 s each on one shared H100.", "rev-vdW-DF2 relaxation of a slab in our DFT code, 10 runs (70 to 74 atoms): 43 to 342 s each on 16 vCPUs (AMD EPYC, Intel Xeon).", "rev-vdW-DF2 single point on a slab in our DFT code, with a search for lower electronic states, 5 runs (70 to 74 atoms): 23 to 630 s each on 16 vCPUs (AMD EPYC, Intel Xeon).", "a search for a fragment's poses with the learned potential PET-MAD (68 atoms): 788 s on 16 vCPUs (AMD EPYC).", "a search for a fragment's poses among spectators with the learned potential PET-MAD (74 atoms): 560 s on 16 vCPUs (Intel Xeon).", "r²SCAN+rVV10 single point on a slab in our DFT code, with a search for lower electronic states, 2 runs (70 to 74 atoms): 137 to 138 s each on 16 vCPUs (AMD EPYC).", "optB88-vdW single point on a slab in our DFT code, with a search for lower electronic states, 2 runs (70 to 74 atoms): 42 to 47 s each on 16 vCPUs (AMD EPYC).", "RPBE single point on a slab in our DFT code, with a search for lower electronic states, 2 runs (70 to 74 atoms): 34 to 183 s each on 16 vCPUs (AMD EPYC, Intel Xeon).", "rev-vdW-DF2 force constants of an adsorbate by finite differences in our DFT code (74 atoms): 1,412 s on 16 vCPUs (Intel Xeon)."]}